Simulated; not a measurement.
{"formula": "RbScAs2O7", "space_group": "P2_1/c", "property": "relaxed structure and formation energy", "method": {"name": "r²SCAN", "program": "dft", "known_error": "On oxides and halides in our tests, it missed measured formation enthalpies by 0.07 eV per atom and volumes by 1% on average. Its competing phases and elements may have used any of our builds. Put on one zero, their energies agreed within 0.13 meV per atom in nine of ten, but about one magnetic run in fifty ended in another state."}, "notes": ["A learned potential took the relaxation's first steps, and DFT finished it. No distortion of lower symmetry was looked for, except any that an order of spins or orbitals brings, so the crystal may be unstable against one.", "The hull is built from a list of measured and predicted phases of these elements, in the same method. Most of those were relaxed by a learned potential and then loosely by DFT, which in a few left the potential's cell as it was.", "In our tests the cohesive energies of 22 transition metals missed by 0.4 eV per atom on average, and a compound carries its elements' errors in proportion.", "A label such as As1 counts that element's sites, in the structure's order.", "The formation energy is relative to bcc Rb, hcp Sc (ferromagnetic in r²SCAN, unlike the real metal; the moments lower that metal by about 40 meV per Sc atom), black As (not its usual form) and O₂ molecules.", "Our list of phases has no other structure of this formula, so none was compared.", "The gap in r²SCAN is typically 20 to 30% too narrow, by our tests."], "values": {"formation_energy_eV_per_atom": -2.143, "energy_above_hull_meV_per_atom": 0, "cohesive_energy_eV_per_atom": 4.91, "band_gap_eV": 4.63, "gap_is_direct": false, "least_direct_gap_eV": 4.7, "density_g_per_cm3": 3.69, "volume_Å3_per_atom": 16.05, "magnetic_order": "none", "dimensions_of_bonding": 3, "is_polar": false, "nearest_neighbours_Å": {"As–O": 1.65, "Sc–O": 2.04, "Rb–O": 2.89}, "neighbours": {"Rb": "10 O at 2.89 to 3.44 Å [1 more O at 3.70 Å]", "Sc": "6 O at 2.04 to 2.12 Å [ScO₆ octahedron, angles 84 to 100°]", "As1 and As2": "4 O at 1.65 to 1.77 Å [AsO₄ tetrahedron, angles 105 to 116°]", "O1 and O2": "1 As at 1.67 Å, 1 Sc at 2.10 to 2.11 Å (As–O–Sc 133 to 134°) and 2 Rb at 2.89 to 3.13 Å", "O3 and O4": "1 As at 1.65 to 1.66 Å, 1 Sc at 2.04 to 2.09 Å (As–O–Sc 155 to 163°) and 1 Rb at 3.29 to 3.44 Å", "O5": "2 As at 1.76 and 1.77 Å (119° apart) and 1 Rb at 3.44 Å", "O6": "1 As at 1.67 Å, 1 Sc at 2.12 Å (As–O–Sc 137°) and 2 Rb at 3.29 and 3.33 Å", "O7": "1 As at 1.67 Å, 1 Sc at 2.12 Å (As–O–Sc 126°) and 1 Rb at 3.00 Å"}, "shortest_distances_of_other_pairs_Å": {"Rb–As": 3.68}, "lowest_mixture_of_other_formulas": [{"formula": "ScAsO4", "space_group": "I4_1/amd", "share_of_atoms": 0.545, "formation_energy_eV_per_atom": -2.471, "structure_is_from": "the Materials Project"}, {"formula": "RbAsO3", "space_group": "P2_1/c", "share_of_atoms": 0.455, "formation_energy_eV_per_atom": -1.665, "structure_is_from": "Alexandria"}], "energy_above_that_mixture_meV_per_atom": -38}, "measured": ["Measured at an unlisted temperature: a = 7.837 Å, b = 10.625 Å, c = 8.778 Å and β = 106.45° (Schwendtner and Kolitsch, Acta Crystallographica C, 2004; COD 2014101). The relaxed volume is 0.7% larger. In the measured cell, the relaxed fractional coordinates put every atom within 0.04 Å of its measured place.", "Measured: volume 15.93 Å³/atom (293 K, diffraction)."], "structure": {"cell": {"a": 7.838, "b": 10.666, "c": 8.811, "beta": 106.53}, "sites": [["Rb", "4e", 0.1701, 0.1781, 0.0502], ["Sc", "4e", 0.2353, 0.5991, 0.2654], ["As", "4e", 0.1375, 0.5931, 0.8355], ["As", "4e", 0.4422, 0.6383, 0.6922], ["O", "4e", 0.0007, 0.0114, 0.2221], ["O", "4e", 0.086, 0.7353, 0.756], ["O", "4e", 0.1464, 0.5887, 0.0244], ["O", "4e", 0.3074, 0.6087, 0.5127], ["O", "4e", 0.3507, 0.5521, 0.8221], ["O", "4e", 0.3534, 0.0808, 0.7782], ["O", "4e", 0.4523, 0.7124, 0.2523]], "relaxed_in": "r²SCAN", "before_relaxation": {"source": "a measured one from the Crystallography Open Database", "space_group": "P2_1/c", "cell": {"a": 7.837, "b": 10.625, "c": 8.778, "beta": 106.45}, "sites": [["Rb", "4e", 0.1727, 0.1808, 0.0499], ["Sc", "4e", 0.2355, 0.5994, 0.2645], ["As", "4e", 0.1383, 0.5918, 0.8346], ["As", "4e", 0.4427, 0.6378, 0.6909], ["O", "4e", 0.0006, 0.0127, 0.2226], ["O", "4e", 0.0871, 0.7344, 0.7552], ["O", "4e", 0.1489, 0.587, 0.0234], ["O", "4e", 0.3104, 0.6087, 0.5114], ["O", "4e", 0.3498, 0.5514, 0.8185], ["O", "4e", 0.3532, 0.0802, 0.7783], ["O", "4e", 0.4525, 0.7128, 0.251]]}}, "notes_on_the_results": {"notes": ["Through its 6 O, Sc shares corners with 6 As. Through its 4 O, each As shares corners with 3 Sc and 1 As (As–O–As 119°). That count leaves out Rb.", "The relaxed crystal is itself among the listed phases, one from the Materials Project, and the Materials Project or the COD lists a sample in its space group.", "No moments survive from a start with parallel spins.", "The band gap is indirect, from the zone-boundary point k = (0.5, 0, 0) to Γ. The least direct gap lies at Γ. Here k is in the reciprocal axes of the conventional cell."]}, "run_times": {"relaxation_and_ground_state": ["The learned potential PET-MAD, first guess at the structure, which DFT may not use (44 atoms): 16 s on 4 vCPUs (AMD EPYC).", "r²SCAN single point, 2 runs (44 atoms): 15 s (16 k-points, spin-polarised) and 21 s (60 k-points) on 16 vCPUs (AMD EPYC).", "r²SCAN relaxation (44 atoms, 16 k-points, 6 steps): 20 s on 16 vCPUs (AMD EPYC).", "r²SCAN single point with band energies, 2 runs (44 atoms, 16 k-points): 21 s (bands at 25 k-points) and 36 s (bands at 63 k-points) on 16 vCPUs (AMD EPYC).", "Together these used 31 vCPU-minutes."]}}